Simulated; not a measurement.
{"material": "amorphous Ge₁₂Te₈₈", "nominal_atomic_percent": {"Ge": 12.0, "Te": 88.0}, "how_its_cells_were_made": "A learned potential (a NEP) cooled 6 melts of about 100 atoms (starting temperature 1200 K) at 0.7 K/ps, under 0.3 GPa, and another, PET-MAD, annealed them. VASP, in r²SCAN+rVV10 without spin, then relaxed each glass's atoms and volume at 0 K. The melts were cooled under a load, which was chosen to bring six trial glasses near their measured densities. So fast a quench leaves more disorder than a real glass has, and the composition may really crystallise or unmix.", "cell": "Number 6 of 6. One cell's values scatter about the glass's.", "atoms_in_the_cell": {"Ge": 12, "Te": 88}, "structure": {"method": "A learned potential's quench, last relaxed in r²SCAN+rVV10 by our DFT code.", "cubic_cell_side_angstrom": 15.243, "positions_angstrom": {"Ge": [[7.56, 12.55, 13.06], [11.19, 7.36, 4.56], [13.66, 3.62, 8.48], [12.15, 10.34, 2.7], [12.85, 13.64, 4.86], [5.1, 5.55, 10.95], [4.88, 3.19, 8.02], [4.38, 10.45, 12.28], [2.19, 13.65, 13.7], [15.07, 12.71, 1.09], [1.65, 5.57, 10.18], [6.57, 13.01, 5.81]], "Te": [[5.75, 8.94, 10.44], [13.84, 6.84, 4.56], [4.92, 6.62, 4.76], [1.16, 14.39, 4.46], [1.4, 14.58, 10.07], [15.07, 3.45, 2.35], [13.76, 9.85, 10.45], [2.58, 8.6, 13.37], [4.43, 11.74, 6.76], [5.22, 9.25, 3.53], [2.47, 12.9, 0.97], [2.21, 6.86, 4.36], [9.08, 13.71, 9.03], [5.66, 14.37, 3.76], [14.76, 10.44, 2.37], [8.63, 11.41, 5.4], [7.79, 4.42, 8.47], [12.66, 12.83, 7.92], [11.54, 4.51, 7.33], [3.47, 15.08, 6.73], [10.19, 2.68, 0.08], [10.3, 0.08, 12.59], [7.68, 3.29, 12.51], [2.79, 2.27, 14.81], [13.3, 3.23, 11.16], [14.2, 14.71, 2.6], [6.29, 10.43, 14.21], [0.18, 4.89, 14.15], [3.72, 8.96, 0.89], [14.52, 6.01, 11.8], [0.29, 5.27, 7.81], [0.75, 0.62, 13.81], [13.62, 8.72, 14.6], [7.52, 11.47, 10.11], [4.3, 5.82, 8.5], [10.38, 2.98, 2.86], [12.88, 2.11, 14.83], [10.53, 12.16, 1.64], [13.97, 1.05, 7.84], [6.78, 2.67, 1.31], [5.25, 3.57, 5.32], [14.97, 9.53, 6.42], [12.66, 7.98, 8.65], [9.04, 8.98, 13.59], [2.19, 6.71, 1.58], [5.1, 3.0, 11.49], [3.47, 5.93, 12.96], [1.51, 2.11, 9.95], [9.91, 2.54, 8.83], [7.03, 14.92, 7.57], [8.19, 1.29, 3.29], [2.3, 3.13, 3.66], [7.98, 6.09, 1.99], [3.33, 11.17, 4.33], [7.82, 4.64, 5.76], [11.99, 14.71, 0.23], [10.16, 7.47, 9.76], [9.35, 9.89, 8.51], [11.8, 11.79, 10.53], [10.73, 5.54, 14.03], [10.09, 11.52, 13.53], [5.45, 0.63, 14.72], [0.99, 11.63, 12.61], [11.02, 8.05, 1.85], [1.62, 8.32, 10.07], [12.27, 0.51, 10.42], [4.46, 4.59, 1.48], [13.88, 6.37, 0.77], [13.48, 4.08, 4.56], [2.26, 2.4, 7.19], [7.58, 9.01, 6.58], [10.55, 4.24, 11.54], [10.28, 13.75, 3.98], [11.62, 7.97, 12.72], [7.81, 14.19, 0.11], [2.54, 0.64, 2.38], [8.17, 0.89, 10.91], [15.24, 12.09, 7.66], [6.16, 6.07, 15.06], [4.55, 14.0, 12.67], [13.84, 12.92, 14.0], [4.1, 14.46, 9.47], [7.29, 6.86, 11.56], [11.77, 9.97, 5.24], [12.15, 0.88, 5.73], [6.23, 12.56, 1.74], [8.35, 8.78, 2.54], [2.2, 8.85, 7.42]]}}, "density": {"method": "The volume that VASP's r²SCAN+rVV10 gave after the learned potential's quench.", "known_error": "It was about 4% under the measured density in 32 chalcogenide glasses and films.", "g_per_cm3": 5.67}, "thermal_conductivity": {"method": "Calculated by the harmonic theory of Allen and Feldman, in r²SCAN+rVV10 without spin, by our plane-wave PAW DFT code. That relaxed the cell's atoms again at its volume, to 0.003 eV/Å, and found its force constants by perturbation theory, at 300 eV and Γ. They were interpolated to 4×4×4 wavevectors, with the long-ranged forces of the Born charges. A mode's diffusivity sums its couplings to the others by the heat flux, and we gave that sum's delta function a Gaussian's standard deviation of 0.26 meV, which is four spacings of the lower half of the modes. The modes have Bose–Einstein statistics, and the structure is frozen at every temperature. Anharmonicity, the long free paths of sound waves, any electrons' heat and a film's interfaces are left out.", "known_error": "It usually reads low, and it failed its check on changes. For about 35 chalcogenide glasses and films at room temperature, it gave a median of about 0.75 of the measured value, and 0.6 to 1.15 for eight in ten. Most bulk selenides read about 0.7, as did Ge₂Sb₂Te₅, the best-measured film, while one laboratory's films and two Te-rich glasses mostly read high. It followed the changes among bulk Ge–Ga–Se glasses, but among like tellurides it did worse than assuming none. Other temperatures are unchecked, and many such glasses soften or crystallise below 600 K.", "cautions": ["Some of these results are doubtful; see the notes after them."], "at_300_k_w_per_m_k": 0.142, "along_x_y_and_z_at_300_k_w_per_m_k": [0.145, 0.132, 0.148], "by_temperature_w_per_m_k": {"100 K": 0.135, "150 K": 0.139, "200 K": 0.141, "250 K": 0.142, "300 K": 0.142, "400 K": 0.142, "500 K": 0.143, "600 K": 0.143}, "notes_on_the_results": {"cautions": ["In this cell, some interpolated modes away from Γ are imaginary, and are left out.", "In this cell, halving or doubling the Gaussian changes the value at 300 K by 19%.", "In this cell, halving or doubling the Gaussian changes the value at 100 K by 20%."]}}, "dielectric_response": {"method": "Perturbation theory in r²SCAN+rVV10 by our DFT code, on one shifted k-point, with the ions' part from the harmonic modes at Γ. One soft mode can dominate that part in a cell.", "known_error": "These weren't checked against measurements, and defect levels in a quenched cell's gap can inflate them. In 99 chalcogenide cells the electronic constant was a median 6% above that of a method in VASP, and the static one 9%. In this cell, the program warned that the k-points may be too few for this response.", "electronic_dielectric_constant": 20.1, "static_dielectric_constant": 41.2, "mean_born_charges_e": {"Ge": 2.11, "Te": -0.29}}, "run_times": ["r²SCAN+rVV10 relaxation, perturbation theory with a field and Allen–Feldman sums in our DFT code (100 atoms): 3,525 s on 16 vCPUs (AMD EPYC)."]}